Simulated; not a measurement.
{"formula": "La3NiGe2", "space_group": "Pnma", "property": "core-level shift in X-ray photoemission", "of": {"line": "Ni 2p", "reference": "NiAl, in space group 221"}, "method": {"name": "r²SCAN without spin–orbit coupling, with a core electron lifted to the Fermi level on one atom in a supercell of 72 atoms, and the valence electrons relaxed (ΔSCF). Our own script subtracts the reference crystal's result", "program": "VASP 6.6.1", "known_error": "Our only tests on magnets were ten lines of Fe, Co, Ni, NiO, Co₃Sn₂S₂, CuBi₂O₄ and VN (to which r²SCAN gives moments), of which divalent Cu's lay 1.5 eV below the measured one, and the others from 0.7 below to 0.4 above, while in ionic oxides without moments most lines were about 1 eV too high."}, "notes": ["The spins were started in the crystal's ferromagnetic order. The reference, NiAl, is calculated with no moments allowed, so any shift includes what the moments themselves do.", "A positive shift is a higher binding energy than the reference's. The initial-state part is from the level's depth in the ground state, and the screening part is positive where the hole is screened less well than in the reference. Satellites, vibrations and surfaces are left out.", "The level's depth is from the crystal's own cell, and the screening part from two runs of the supercell with the same settings, with the hole and without. There the hole's atom is a species of its own, and the others may have softer PAW files.", "The reference was calculated at its measured structure."], "caution": "The crystal's structure or ground state is in some doubt; see the notes after the results.", "structure": {"cell": {"a": 12.073, "b": 4.361, "c": 12.002}, "sites": [["La", "4c", 0.0627, 0.25, 0.1274], ["La", "4c", 0.2179, 0.25, 0.8041], ["La", "4c", 0.3848, 0.25, 0.0538], ["Ni", "4c", 0.1267, 0.25, 0.3657], ["Ge", "4c", 0.2995, 0.25, 0.4922], ["Ge", "4c", 0.4741, 0.25, 0.8107]], "relaxed_in": "r²SCAN", "starting_structure": "a calculated one from the Open Quantum Materials Database"}, "values": {"binding_energy_from_the_fermi_level_eV": 852.34, "binding_energy_shift_eV": -0.46, "initial_state_part_eV": -0.34, "screening_part_eV": -0.11, "counted_from": "the Fermi level", "reference_counted_from": "the Fermi level"}, "ground_state": {"method": "r²SCAN", "program": "our DFT code", "energy_above_hull_meV_per_atom": 2, "magnetic_order": "ferromagnetic", "kind_of_order_is_decided_in_this_method": false}, "notes_on_the_results": {"notes": ["The remaining notes are on the crystal's structure and ground state.", "The magnetic order is undecided, since a rougher run with opposed spins, which are slight within the atomic spheres, ended near or below parallel spins and wasn't followed up. DFT often gives a metal weak moments that the real one lacks, so this one's may not be real."]}, "run_times": {"this_property": ["VASP, r²SCAN ground state with its core levels, 2 runs: 33 s (2 atoms, 8,788 k-points) and 5.9 h (24 atoms, 144 k-points, spin-polarised) on 16 vCPUs.", "VASP, r²SCAN ΔSCF core-level binding energy from a ground state and a core-hole run, 2 runs: 3.7 min (32 atoms, 4×4×4 k-mesh) and 15 h (72 atoms, 3×3×3 k-mesh, spin-polarised) on 16 vCPUs (AMD EPYC).", "Together these used 337 vCPU-hours.", "Its runs, timed or not, include those on its reference."]}}